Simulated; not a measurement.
{"material": "amorphous SiO₂/largely crystalline HfO₂ with an oxide layer of 75% Al and 25% Hg", "family": "dipole layers between amorphous silica and largely crystalline hafnia", "design": {"dopant": "Al", "codopant": "Hg", "share": 25}, "added_cations_1e14_per_cm2": {"Al": 5.44, "Hg": 1.81}, "method": "Learned potentials made this structure. NEP89 quenched the two films, and PET-MAD relaxed them, and then, with every mass set to 25 u, melted the middle of the stack at 5000 K, held it at 3200 K for 4.5 ps, cooled it to 1400 K in 9 ps and then to 100 K, and relaxed it. r²SCAN in our DFT code at 500 eV (PAW, Γ point, dipole correction) then relaxed it for up to 12 steps, towards 0.12 eV/Å. Atoms tagged 0 stayed where the potentials put them, and those tagged 2 moved as one body. The undoped stacks' and crystalline oxides' values were calculated beforehand in our DFT code, with the same PAW files. A threshold shift is the vacuum step of a blank, which is the same stack with a layer of HfO₂, less this stack's.", "check_against_measurements": {"summary": "This method missed its check against measured shifts twice. At first, against the stack with no layer, only three of La, Al, Y, Mg and Sc had the right sign, where four were asked. The blank was brought in after that, and Ti, Ta, Sr and three lanthanides were tried, the last with Y standing in for them in the melt. Differences between layers were then 0.32 V off (root mean square), where 0.25 was allowed and predicting no change gives 0.44. Against the blank, ten of the 11 shifts were too negative, and two of the three measured as positive weren't reproduced. The most negative shift was about twice the largest reported for it, and for the four new elements with negative measured shifts, differences were no better than predicting none. So the check supports a large change's direction, and not its size. Most measured doses are unknown, and two values are inferred from abstracts. The other elements, and the gap, thickness and energy, are unchecked.", "properties": {"threshold shift": {"bar": "missed, with differences between layers 0.32 V off, where 0.25 was allowed and predicting no change gives 0.44, and two of three measured positive shifts not reproduced", "least_change_taken_as_resolved": "0.75 V"}}}, "limits": "There is no silicon channel, gate metal or fixed charge, and the layer was put at the interface by hand. The potentials have no explicit long-range electrostatics. PET-MAD's energies favour large dipoles more than r²SCAN's do, so it probably exaggerates differences between layers. The slab's free faces can set its gap. The melt's height is fixed by an assumed volume for each oxide, which the added thickness mostly repeats.", "zero_of_the_shifts": "The blank only adds HfO₂ to HfO₂, which should shift nothing, yet its vacuum step lies 0.26 ± 0.05 V from that of the stack with no layer, for an unknown cause. So the zero of these shifts is unsure by about that much, and those from the blank were mostly more negative than the measured ones.", "cells": 101, "threshold_shift_V": {"mean": -0.363, "standard_error": 0.088}, "added_thickness_angstrom": {"mean": 2.094, "standard_error": 0.025}, "slab_gap_r2SCAN_plus_HSE06_opening_eV": {"mean": 3.645, "standard_error": 0.152}, "energy_per_cation_from_crystalline_oxide_eV": {"mean": 0.365, "standard_error": 0.035}, "single_cells_shifts_V": [2.05, -0.52, -0.85, -0.81, 0.26, 0.04, -0.11, -1.03, -1.36, -2.04, -2.0, -1.98, 0.94, -0.06, -0.66, -0.95, -0.03, -0.18, -0.81, 0.43, -1.55, -0.25, -0.63, 0.17, -1.36, -0.69, -0.99, -1.34, 0.67, -1.71, -1.07, -0.89, 0.64, -1.36, 0.66, 0.22, 0.62, -0.23, -1.42, 0.56, -0.3, -1.32, 0.23, -2.06, -0.54, -0.06, -1.24, -0.36, -1.09, 0.91, -1.23, 0.16, -0.55, 2.22, 1.79, -0.44, -0.21, -0.46, -0.94, -0.53, -0.44, -0.62, 0.04, 0.7, -0.93, -0.08, -1.31, -0.53, 1.13, 0.13, -0.59, 1.11, 0.45, -1.12, 0.59, -0.55, -0.21, -0.14, -1.99, -0.48, 0.34, 0.07, 0.3, 0.09, -1.52, -1.75, 1.51, -0.46, -0.45, 0.22, -0.06, -0.82, 0.11, -0.54, -1.18, -0.86, 0.17, -0.32, -1.39, 0.24, 0.11], "report": "Means over 101 cells, each ± its standard error. Learned potentials melted, quenched and relaxed them, and r²SCAN relaxed their middles further.\nLeft out: 22 because the gap was under 0.2 eV; 5 because an atom of the melt reached an outer face.\nThreshold shift from the blank: −0.36 ± 0.09 V. Single cells scatter by 0.88 V, with quartiles of −0.95, −0.44 and +0.17 V.\nThat is a dipole of −0.13 ± 0.03 D for each added cation, counted positive where the hafnia's side is positive.\nFrom the stack with no layer, the shift would be −0.08 ± 0.09 V. The check against measurements didn't settle which zero is better.\nFormal ionic charges on the same atoms, with no electronic screening, would give −2.51 ± 0.44 V from the blank.\nIn 3 of the cells, HSE06 at fixed atoms moves the shift by −0.00 ± 0.01 V. That isn't included.\nMeasured with Al alone, in other stacks: +40 mV for each 10¹⁴/cm² (Suarez-Segovia et al., IEEE Electron Device Letters), and +0.12 V for 0.56 nm of its oxide (Zheng et al., IEEE Transactions on Electron Devices, 2022).\nNo measured shift was compared for Hg.\nAl: effective coordination number 4.1, with Al–O bonds of 1.79 Å. Of its oxygens, 36% also bind Si and 63% Hf. Its depths have a standard deviation of 1.9 Å.\nHg: effective coordination number 2.5, with Hg–O bonds of 2.13 Å. Of its oxygens, 50% also bind Si and 48% Hf. Its depths have a standard deviation of 1.8 Å.\nAgainst the stack with no layer, Si–O–Si bridges change by −1.6 ± 0.2 a cell, and oxygens on just one Si by +3.3 ± 0.4. Against the blank, whose HfO₂ itself opens about two bridges, they change by +0.4 ± 0.2 and −0.7 ± 0.4.\nCells with an O–O bond: 6.\nThickness added to the stack with no layer: +2.09 ± 0.03 Å. The melt was held 2.07 Å taller, by an assumed 28.5 Å³ for each added cation with its oxygen, so this thickness mostly repeats an input.\nGap of the whole slab: 3.64 ± 0.15 eV, against 5.08 in the blank. It is r²SCAN's mean of 2.33 eV, plus the 1.32 eV that HSE06 adds in 3 of the cells.\nIn r²SCAN the highest filled state lies 93% on O, with 36% in the two unmelted outer layers. In r²SCAN the lowest empty state lies 51% on O, 40% on Hg, 5% on Hf, with 4% in the two unmelted outer layers. A state's shares are as our DFT code divides it among the atoms, and another division would give other shares.\nEnergy to take in a cation from Al₂O₃ (space group 167, relaxed in r²SCAN in VASP) and HgO (space group 154, relaxed in r²SCAN in VASP): +0.37 ± 0.03 eV. It includes what the fast quench leaves in the glass.\nr²SCAN's root mean square force on the melted atoms was 0.29 eV/Å before it relaxed them. The largest force left in a cell has a median of 0.14 eV/Å, and is at most 2.70.", "run_times": ["melt and quench of 2 cells with the learned potential PET-MAD, 64 runs (163 atoms): 2,232 to 5,127 s each on 4 vCPUs (AMD EPYC, Intel Xeon).", "r²SCAN relaxation in our DFT code, 123 runs (163 atoms): 96 to 1,731 s each on 16 vCPUs (AMD EPYC, Intel Xeon).", "HSE06 single point in our DFT code, 3 runs (163 atoms): 412 to 767 s each on 16 vCPUs (AMD EPYC, Intel Xeon)."]}